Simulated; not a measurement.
{"subject": "Diffusion of one W adatom on Cu(110) under 3% of biaxial tension", "series": ["Adatoms on Cu(110) under 3% of biaxial tension, in which the adatom changes", "W adatoms on Cu(110), under strain, in which the biaxial strain changes"], "substrate": "The cell has Cu₈₄ and one adatom, in 10.37 × 11.00 Å at 90°, and is 23.1 Å high. It was cut from the fcc crystal (a = 3.561 Å in r²SCAN+rVV10), with close-packed rows along x, and its lowest 36 atoms are held. The clean slab was relaxed in each semilocal method, also from one random shake, which found nothing lower by over 0.02 eV. No other reconstruction was tried, whatever the real face does.", "method": {"r²SCAN+rVV10": "Plane-wave PAW in the DFT code, with a cutoff of 450 eV (the middle of a smooth one), 3 × 3 k-points centred on Γ, Gaussian smearing of 0.15 eV extrapolated to zero, and a dipole correction. Spin is collinear, with a free moment. Each site and saddle is converged to 0.03 eV/Å on DFT's own forces, and each saddle's DFT curvature along its path is negative or nearly zero, unless a doubt says otherwise. Forces had an SCF tolerance of 1e-6 eV an atom, which is looser than the default. Each energy had the default, and the program's search for lower electronic states.", "PBEsol": "Converged in the same way at its own lattice constant (+0.1%), with a cutoff of 420 eV. Its points began at r²SCAN+rVV10's, and it had no search of its own for other sites or paths.", "RPBE": "Converged in the same way at its own lattice constant (+3.2%), with a cutoff of 420 eV. Its points began at r²SCAN+rVV10's, and it had no search of its own for other sites or paths.", "search": "The learned potential PET-MAD-S v1.6.0 and then PET-OMat-S v1.0.0, corrected to this case's 19 r²SCAN+rVV10 points, proposed the structures. From 7 unlike places it found 1 site and traced 3 paths between sites, and 3 exchanges with one surface atom, of which DFT followed the lowest if it came within about 0.6 eV of the hops. Every energy here is DFT's, but which sites a saddle joins, and the stability of each point in other directions, rest on that corrected potential.", "left_out": "The energies have no zero-point or thermal part, and no spin–orbit coupling. The cell is neutral, and the surface has no defects but those named."}, "known_errors": ["No measurement on a strained, capped, alloyed or partly covered metal was compared. Against 87 measured barriers on flat faces, mostly of metals, r²SCAN+rVV10's median error is 26% (0.08 eV), more often too high than too low, which misses our mark of 20%. Between cases that share an adatom or a substrate and differ by over 0.1 eV, it has the right order in 169 of 186 pairs, with a mean error of 47% of the mean difference. The measurements have errors too, and those of different laboratories sometimes differ severalfold. On the 67 that all three have, the median errors are 25% in r²SCAN+rVV10, 26% in PBEsol and 19% in RPBE.", "Against 26 measured adsorption energies of metal atoms, nearly all on metals, r²SCAN+rVV10's median error is 26% (0.53 eV; always guessing the measured median gives 15%), and it binds too strongly in 21. That misses our mark of 10%.", "A harder search from other starts, begun on another potential, was made for 24 random cases of this sort. It changed none of 31 barriers by over 0.03 eV, and 2 more had a value in only one of the searches. Rearranged structures are only met by chance, and it met one over 0.1 eV below the usual search's lowest in 1 of those cases. In one its lowest site was 1.6 eV (20%) higher.", "In 15 random cases on flat metals, two more layers with a finer k-mesh and more vacuum changed barriers by a mean of 0.01 eV (2% of their mean size) and at most 0.03 eV, and adsorption energies by a mean of 0.04 eV (1% or less of their mean size) and at most 0.14 eV. In 1 case the larger cell gave no barrier. In one more the two cells' lowest sites were unlike structures, 2.8 eV apart.", "In 11 random cases on flat metals, a wider cell changed barriers by a mean of 0.01 eV (3% of their mean size) and at most 0.07 eV, and adsorption energies by a mean of 0.04 eV (1% of their mean size) and at most 0.11 eV. In one more the two cells' lowest sites were unlike structures, 1.1 eV apart."], "meanings": "An adsorption energy is from the clean slab and the free atom, and is negative where the atom binds. A barrier for hopping is the highest saddle on the lowest route that was found from the adatom's lowest site to a copy of it, less that site's energy. A structure counts as rearranged, and not as a site, if an atom of the slab has left its place, or if the adatom lies over 2 Å below where it would touch the slab from above (by covalent radii). In an exchange the adatom takes a surface atom's place, and that atom becomes the adatom. Its barrier also counts from the lowest site.", "doubts": ["Some of these results are doubtful; see the notes after them."], "energies_eV": {"barrier for hopping, in any other direction": {"r²SCAN+rVV10": 1.711, "PBEsol": 1.965, "RPBE": 1.558}, "barrier for exchange with a surface atom": {"r²SCAN+rVV10": 0.124, "PBEsol": 0.125, "RPBE": 0.094}, "adsorption energy": {"r²SCAN+rVV10": -4.124, "PBEsol": -4.892, "RPBE": -3.598}, "energy after an exchange, from the adatom's lowest site": {"r²SCAN+rVV10": -0.943}, "adsorption energy in the rearranged structure": {"r²SCAN+rVV10": -5.067}}, "not_found": ["The barrier for hopping in the easiest direction isn't given in r²SCAN+rVV10, PBEsol and RPBE, as r²SCAN+rVV10's lowest route runs below the site from which it starts, by 0.13 eV on the corrected potential, so the atom may be trapped on the way. That route's top lies 0.12, 0.12 and 0.09 eV above the site."], "agreement_between_methods": ["The adsorption energy spans 1.294 eV among these 3 methods, or 31% of their mean size.", "They agree on the sign of each energy that more than one of them gives."], "rates_per_second": {"about": "At 25, 100, 250 and 400 °C, for crossing one copy of that saddle from the site that its barrier counts from, by transition-state theory with no tunnelling or recrossing. Every method takes r²SCAN+rVV10's prefactors, which treat the adatom alone, on a held slab, as a quantum harmonic oscillator. The prefactors haven't been checked against measurements, and an error of 0.1 eV in a barrier changes a rate 49-fold at 25 °C and 5.6-fold at 400 °C.", "hopping, in any other direction": {"prefactor": "2.1e12, 2.1e12, 2.0e12, 2.0e12 (from vibrations of 1.7, 3.1 and 3.3 THz at the site, and 2.9 and 3.0 THz across the saddle)", "r²SCAN+rVV10": "2.5e-17, 1.6e-11, 6.7e-5, 3.2e-1", "PBEsol": "1.3e-21, 5.9e-15, 2.4e-7, 4.0e-3", "RPBE": "9.5e-15, 1.9e-9, 2.0e-3, 4.4e0", "fastest_over_slowest": "7.6e6, 3.1e5, 8.3e3, 1.1e3"}, "exchange with a surface atom": {"prefactor": "2.1e12, 2.1e12, 2.0e12, 2.0e12 (assumed to be that for hopping in any other direction, so these rates may be tenfold off or more)", "note": "The barrier is under 3 kT from 100 °C in RPBE, and from 250 °C in r²SCAN+rVV10 and PBEsol. The motion is then no longer by separate hops, and the rate is only a scale.", "r²SCAN+rVV10": "1.6e10, 4.3e10, 1.3e11, 2.4e11", "PBEsol": "1.6e10, 4.2e10, 1.3e11, 2.4e11", "RPBE": "5.3e10, 1.1e11, 2.5e11, 4.0e11", "fastest_over_slowest": "3.3, 2.6, 2, 1.7"}}, "routes_in_r²SCAN+rVV10": {"barrier for hopping, in any other direction": "The route runs across the close-packed rows. On the corrected potential the route has 1 move, of 3.7 Å, and advances by (0.0, -3.7) Å.", "barrier for exchange with a surface atom": "On the corrected potential the Cu atom that is pushed out ends 4.7 Å from where the adatom was, across the close-packed rows."}, "sites_and_saddles_in_r²SCAN+rVV10": {"lowest site": {"place": "a hollow of the trough", "nearest_neighbours_A": "1 Cu at 2.45, 2 Cu at 2.53, 2 Cu at 2.57", "height_over_the_clean_slab's_outermost_atom_A": 1.19, "most_displaced_atom_of_the_slab": "Cu, by 0.18 Å", "adatom's_Bader_charge_e": 0.3, "adatom's_Hirshfeld_moment_muB": 2.84, "cell's_moment_muB": 3.1, "change_in_the_work_function_eV": -0.18, "atoms_around_the_adatom_A": "W 0.00 0.00 0.00; Cu -0.12 0.00 -2.44; Cu 1.18 1.91 -1.15; Cu 1.18 -1.91 -1.15; Cu -1.38 -1.85 -1.15; Cu -1.38 1.85 -1.15; Cu 2.45 0.00 -2.18; Cu -2.70 0.00 -2.22; Cu 1.19 1.86 -3.57; Cu 1.19 -1.86 -3.57"}, "saddle of the hop in the easiest direction, whose barrier isn't given": {"energy_over_the_lowest_site_eV": 0.124, "nearest_neighbours_A": "1 Cu at 2.43, 1 Cu at 2.44, 1 Cu at 2.46, 1 Cu at 2.61, 1 Cu at 2.65", "height_over_the_clean_slab's_outermost_atom_A": 0.96, "most_displaced_atom_of_the_slab": "Cu, by 0.72 Å", "adatom's_Bader_charge_e": 0.31, "adatom's_Hirshfeld_moment_muB": 2.59, "cell's_moment_muB": 2.86, "change_in_the_work_function_eV": -0.09, "adatom's_rough_share_of_the_motion_along_the_path": 0.38, "atoms_around_the_adatom_A": "W 0.00 0.00 0.00; Cu -0.90 -0.26 -2.24; Cu 0.50 2.29 -0.69; Cu 0.50 -2.21 -0.96; Cu 1.70 -0.22 -1.97; Cu -1.96 1.54 -0.91; Cu -2.03 -1.95 -0.89; Cu 2.94 1.64 -0.91; Cu 0.44 1.66 -3.25; Cu 3.03 -2.06 -0.93; Cu 0.44 -2.09 -3.36; Cu -3.45 -0.20 -2.03"}, "saddle of the hop in another direction": {"energy_over_the_lowest_site_eV": 1.711, "place": "a short bridge, on a row", "nearest_neighbours_A": "2 Cu at 2.39", "height_over_the_clean_slab's_outermost_atom_A": 1.7, "most_displaced_atom_of_the_slab": "Cu, by 0.32 Å", "adatom's_Bader_charge_e": 0.26, "adatom's_Hirshfeld_moment_muB": 3.9, "cell's_moment_muB": 4.12, "change_in_the_work_function_eV": -0.31, "adatom's_rough_share_of_the_motion_along_the_path": 0.93, "atoms_around_the_adatom_A": "W 0.00 0.00 0.00; Cu -1.60 0.00 -1.77; Cu 1.60 0.00 -1.77; Cu 0.00 -1.74 -2.66; Cu 0.00 1.74 -2.66; Cu 1.29 -3.65 -1.69; Cu -1.29 -3.65 -1.69; Cu -1.29 3.65 -1.69; Cu 1.29 3.65 -1.69"}, "end of the exchange": {"energy_over_the_lowest_site_eV": -0.943, "nearest_neighbours_A": "1 Cu at 2.48, 1 Cu at 2.54, 1 Cu at 2.55, 1 Cu at 2.57, 1 Cu at 2.58, 1 Cu at 2.59, 1 Cu at 2.61, 1 Cu at 2.63", "height_over_the_clean_slab's_outermost_atom_A": 0.09, "most_displaced_atom_of_the_slab": "Cu, by 2.62 Å, with its neighbours 1 Cu at 2.35, 1 Cu at 2.45, 1 Cu at 2.46, 1 Cu at 2.54, 1 W at 2.55 Å", "place": "in the place of the atom that it pushed out", "adatom's_Bader_charge_e": 0.47, "adatom's_Hirshfeld_moment_muB": 1.74, "cell's_moment_muB": 2.21, "change_in_the_work_function_eV": -0.02, "atoms_around_the_adatom_A": "W 0.00 0.00 0.00; Cu 0.00 0.05 -2.48; Cu 1.33 -1.81 -1.17; Cu -1.49 -1.79 1.05; Cu -1.30 1.89 -1.15; Cu 1.31 1.90 -1.15; Cu -1.31 -1.82 -1.29; Cu 2.61 0.04 -0.06; Cu -2.62 0.09 -0.02; Cu 2.60 0.05 -2.46; Cu -0.04 -3.58 -0.03; Cu -2.61 0.06 -2.45; Cu 0.00 3.71 -0.07"}}, "clean_surface": {"work_function_eV": {"r²SCAN+rVV10": 4.5, "PBEsol": 4.54, "RPBE": 4.24}, "top_layer's_d_band_centre_from_the_Fermi_level_eV": {"r²SCAN+rVV10": {"Cu": -2.35}}}, "free_atom": {"moment_muB": {"r²SCAN+rVV10": 6.0, "PBEsol": 6.0, "RPBE": 6.0}, "note": "Each is that method's lowest state, while the real atom has 4 unpaired electrons (by ASE's table)."}, "notes_on_the_results": {"doubts": ["The search met a structure in which the atom has gone beneath the surface, or displaced or reacted with its atoms, and which is 0.94 eV lower in r²SCAN+rVV10. So any barriers are those of a metastable adatom. In r²SCAN+rVV10 that structure is the exchange's end.", "The methods give the adatom unlike spins at its lowest site, with 2.8 μB in r²SCAN+rVV10, 1.5 μB in PBEsol and 2.4 μB in RPBE."]}, "run_times": ["r²SCAN+rVV10 relaxation of a bulk metal in the DFT code (1 atoms): 8 s on 8 vCPUs (AMD EPYC).", "r²SCAN+rVV10 relaxation of a clean slab (84 atoms): 434 s on 16 vCPUs (AMD EPYC).", "search for sites and paths on the learned potential PET-MAD-S v1.6.0 (85 atoms): 367 s on 8 vCPUs (Intel Xeon).", "r²SCAN+rVV10 single points that steer the search in the DFT code, 4 runs (85 atoms): 17 to 21 s each on one H100.", "search for sites and paths on the learned potential PET-OMat-S v1.0.0, corrected to the DFT points so far, 3 runs (85 atoms): 218 to 392 s each on 8 vCPUs (AMD EPYC, Intel Xeon).", "r²SCAN+rVV10 points that settle a minimum, and its search for lower states, in the DFT code, 2 runs (85 atoms): 42 to 45 s each on one H100.", "r²SCAN+rVV10 points that settle a saddle, and its search for lower states, in the DFT code, 2 runs (85 atoms): 53 to 56 s each on one H100.", "r²SCAN+rVV10 single point of a clean slab, with the search for lower states, in the DFT code (84 atoms): 837 s on 16 vCPUs (AMD EPYC).", "r²SCAN+rVV10 states of a free atom in the DFT code (1 atoms): 31 s on 8 vCPUs (AMD EPYC).", "r²SCAN+rVV10 single points for the adatom's vibrations in the DFT code, 2 runs (85 atoms): 40 to 50 s each on one H100.", "PBEsol relaxation of a bulk metal in the DFT code (1 atoms): 7 s on 8 vCPUs (AMD EPYC).", "PBEsol relaxation of a clean slab, 2 runs (84 atoms): 41 to 439 s each on 16 vCPUs (AMD EPYC).", "PBEsol single point of a clean slab, with the search for lower states, in the DFT code (84 atoms): 490 s on 16 vCPUs (AMD EPYC).", "PBEsol states of a free atom in the DFT code (1 atoms): 13 s on 8 vCPUs (AMD EPYC).", "PBEsol points that settle a minimum, and its search for lower states, in the DFT code (85 atoms): 63 s on one H100.", "PBEsol points that settle a saddle, and its search for lower states, in the DFT code, 2 runs (85 atoms): 38 to 56 s each on one H100.", "RPBE relaxation of a bulk metal in the DFT code (1 atoms): 6 s on 8 vCPUs (AMD EPYC).", "RPBE relaxation of a clean slab, 2 runs (84 atoms): 35 to 494 s each on 16 vCPUs (AMD EPYC).", "RPBE single point of a clean slab, with the search for lower states, in the DFT code (84 atoms): 509 s on 16 vCPUs (AMD EPYC).", "RPBE states of a free atom in the DFT code (1 atoms): 13 s on 8 vCPUs (AMD EPYC).", "RPBE points that settle a minimum, and its search for lower states, in the DFT code (85 atoms): 49 s on one H100.", "RPBE points that settle a saddle, and its search for lower states, in the DFT code, 2 runs (85 atoms): 44 to 62 s each on one H100."]}